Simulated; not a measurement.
{"formula": "Fe3Se4S2", "space_group": "Pm", "property": "refractive index and optical absorption", "method": {"name": "r²SCAN by independent particles, moved to HSE06's gap, without excitons, local fields, phonons or spin–orbit coupling", "program": "dft", "known_error": "In our tests on 54 crystals with direct gaps over 1.2 eV, it missed the refractive index measured below the gap by 3% on average, while Abbe numbers were about a quarter too high, and absorption near the edge was often only half the measured."}, "notes": ["The onsets share the error of HSE06's gap. In our tests on eight compounds of Cr, Fe, Co or Ni without moments, HSE06's gap was always wider than the measured one, by 0.5 to 2.3 eV, about as much as it lay above plain r²SCAN's.", "Coordinates of k are in the reciprocal axes of the conventional cell."], "caution": "Some of these results are doubtful; see the notes after them.", "structure": {"cell": {"a": 7.421, "b": 3.517, "c": 10.815, "beta": 99.01}, "sites": [["Fe", "1a", 0, 0, 0], ["Fe", "1a", 0.3325, 0, 0.6751], ["Fe", "1a", 0.6648, 0, 0.3348], ["Fe", "1b", 0.1686, 0.5, 0.3447], ["Fe", "1b", 0.4979, 0.5, 0.0052], ["Fe", "1b", 0.8373, 0.5, 0.6785], ["Se", "1a", 0.0167, 0, 0.6244], ["Se", "1a", 0.3153, 0, 0.0566], ["Se", "1a", 0.3484, 0, 0.2878], ["Se", "1a", 0.6506, 0, 0.7273], ["Se", "1a", 0.6817, 0, 0.9533], ["Se", "1a", 0.9833, 0, 0.3942], ["Se", "1b", 0.6524, 0.5, 0.4794], ["Se", "1b", 0.9857, 0.5, 0.1448], ["S", "1b", 0.0124, 0.5, 0.8663], ["S", "1b", 0.3218, 0.5, 0.8124], ["S", "1b", 0.3414, 0.5, 0.5367], ["S", "1b", 0.6737, 0.5, 0.1984]], "relaxed_in": "r²SCAN", "starting_structure": "a calculated one from the Materials Project"}, "values": {"refractive_index_at_long_wavelengths": 3.89, "electronic_permittivity": 15.2, "refractive_index_at_589_nm": 5.23, "refractive_index_at_589_nm_by_polarisation": {"along b": 4.62, "at 39° from c": 5.12, "at 30° from a": 5.88}, "birefringence_at_long_wavelengths": 0.493, "birefringence_at_589_nm": 1.254, "abbe_number": null, "onset_of_direct_absorption_at_1_per_μm_eV": 1.84, "onset_above_band_gap_eV": 0.3, "onset_of_direct_absorption_at_10_per_μm_eV": 2.01, "direct_absorption_at_589_nm_per_μm": 14, "efficiency_of_an_ideal_solar_cell_0.5_μm_thick_by_direct_absorption_percent": 21.3}, "ground_state": {"method": "r²SCAN", "program": "dft", "energy_above_hull_meV_per_atom": 47, "magnetic_order": "none"}, "notes_on_the_results": {"notes": ["Every transition is moved up by 0.61 eV, which makes the least direct gap 1.53 eV, as in HSE06. That is also its band gap.", "The transition across r²SCAN's least direct gap, at a point near k = (0.41, 0, 0.33), is forbidden or nearly so: its Kane energy 2|p|²/m is under 0.01 eV. The first transition at that point whose mean Kane energy is 1 eV or more lies 1.21 eV higher.", "Direct absorption that is under 1 per μm, but can still matter in a thick piece, begins at the least direct gap of 1.53 eV.", "Some polarisation reaches 1 per μm at 1.82 eV, and at 1.95 eV all of them do, a spread of 0.13 eV. The first polarisation lies at 28° from a and the last at 32° from c, 85° apart.", "Up to 9 eV, the mean ε₂, smoothed by 0.1 eV, has peaks of 22 at 3.1 eV and 18 at 4.4 eV.", "Light of 589 nm lies above the direct gap, so the index there is the real part of a complex one, which we haven't tested and which can change fast with the wavelength. The mean index rises by 0.2701 from 656 to 486 nm, for an Abbe number of 15.7, which doesn't count, since the crystal absorbs at or near those wavelengths.", "Sunlight (AM1.5G) offers 27.9 mA/cm² above the band gap of 1.53 eV, of which a film 500 nm thick on a mirror, with no reflection at its front, absorbs 18.9. With only the radiative loss of a perfect absorber with that gap, a film's efficiency would be 21.3%.", "If this gap lies between the filled and the empty d levels of Fe, HSE06 may overstate it, since in pyrite it sets such levels over 1 eV farther apart than GW does (Zhang and Jiang, 2021, Front. Chem. 9, 747972). The onsets would then be too high, and the index too low.", "The remaining notes are on the crystal's structure and ground state.", "At its size, the gap in r²SCAN is typically 20 to 40% too narrow, by our tests, and can be under half the real one."]}, "run_times": {"this_property": ["HSE06 single point with band energies (18 atoms, 70 k-points, bands at 11 k-points): 1.8 min on 16 vCPUs (Intel Xeon).", "r²SCAN single point with independent-particle optics (18 atoms, 120 k-points, 60-point k-mesh for the optics, 212 bands, k·p interpolation between the k-points): 49 s on 16 vCPUs (AMD EPYC).", "r²SCAN single point with independent-particle optics (18 atoms, 120 k-points, 1 k-point for the optics, 54 empty bands): 46 s on 16 vCPUs (AMD EPYC).", "Together these used 54 vCPU-minutes."]}}